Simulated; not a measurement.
{"formula": "Ta", "space_group": "Im-3m", "property": "relaxed structure and ground state", "method": {"name": "SCAN", "program": "VASP 6.6.1", "in_general": "The crystal is relaxed with density functional theory in VASP, a plane-wave PAW code, using SCAN, a meta-GGA functional, with spin. DFT starts from a learned potential's guess (PET-MAD or PET-OMat) where that lies near the starting structure, and from the starting structure too where the guess goes far. A few collinear magnetic orders are tried wherever a moment survives, and the relaxation keeps the starting symmetry unless such an order lowers it. All this is at 0 K, for perfectly ordered crystals, without zero-point energy, spin–orbit coupling, a Hubbard U or long-range dispersion forces. VASP gives the energies, forces and stresses, and our own optimiser moves the atoms and the cell, with the stress corrected for the finite cutoff."}, "structure": {"cell": {"a": 3.272}, "sites": [["Ta", "2a", 0, 0, 0]], "relaxed_in": "SCAN", "starting_structure": "a measured one from the Crystallography Open Database", "before_relaxation": {"space_group": "Im-3m", "cell": {"a": 3.303}, "sites": [["Ta", "2a", 0, 0, 0]]}}, "values": {"volume_Å3_per_atom": 17.52, "density_g_per_cm3": 17.15, "formation_energy_eV_per_atom": 0.0, "band_gap_eV": 0.0, "magnetic_order": "none"}, "measured": ["Measured at an unlisted temperature: a = 3.303 Å (Mueller, Scripta Metallurgica, 1977; COD 1541266). The relaxed volume is 2.8% smaller."], "notes_on_the_results": {"notes": ["Relaxed Ta: space group Im-3m, 1 atom in the primitive cell, 17.52 Å³ per atom, 17.15 g/cm³", "Neighbours: Ta has 14 Ta (8 at 2.83 and 6 at 3.27 Å).", "Formation energy: 0.000 eV per atom, from bcc Ta (space group Im-3m).", "Magnetism: no moments. No lower state came from starting with parallel or opposed spins.", "Band gap (SCAN): none, so it is a metal. The density of states at the Fermi level, averaged over about 0.1 eV, is 1.26 per eV per atom."]}, "run_times": {"this_calculation": ["VASP, SCAN single point, 6 runs (light settings): from 20 s (1 atom, 13×13×13 k-mesh) to 2.7 min (2 atoms, 1,024 k-points, spin-polarised) on 4 vCPUs, summing to 5.5 min.", "The learned potential PET-OMat, finite-difference Hessian to precondition DFT's relaxation, 2 runs (1 atom): 9 to 12 s each on 4 vCPUs (AMD EPYC).", "VASP, SCAN relaxation, 2 runs (1 atom, 3 steps): 83 s (14×14×14 k-mesh) and 83 s (19×19×19 k-mesh) on 4 vCPUs.", "VASP, SCAN single point with band energies (1 atom, 14×14×14 k-mesh, bands at 232 k-points): 42 s on 4 vCPUs (Intel Xeon).", "Together these used 37 vCPU-minutes."]}}